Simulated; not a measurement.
{"formula": "BaMgBiF", "space_group": "P4/nmm", "property": "point defect", "of": {"defect": "La on Ba's site"}, "method": {"name": "HSE06 supercell at one k-point, with the atoms held where r²SCAN+rVV10 left them after a search in PBEsol, and corrected for its size", "program": "VASP 6.6.1, with our DFT code for the band gap and the permittivities, and pydefect 0.10.1 for the correction"}, "notes": ["Charges from +1 to −1 were calculated, in a supercell of 48 atoms whose images lie 10.4 Å apart. There, at one mean-value k-point, away from Γ, VASP relaxed eight defect structures with PBEsol, and then, with r²SCAN+rVV10, the best at each charge that the defect held. A relaxation stops, often at its first step in the second functional, once it is predicted to gain under 4 meV more in the first or 8 meV in the second, and that gain is counted. One that runs out of steps may have up to 50 meV left. The size correction (after Kumagai and Oba) uses a static permittivity of 14.4 to 15.7 by axis.", "Only the nearest neighbours are listed, so longer bonds may be left out.", "The remaining notes are on the crystal's structure and ground state.", "Without spin–orbit coupling, the gap in r²SCAN+rVV10 of a compound of Pb, Bi or Po can be far wider than the real one, as it is in PbTe and Bi₂Te₃.", "With spin–orbit coupling a gap in r²SCAN+rVV10 is usually too narrow, so it needn't be nearer the real one than the gap without."], "caution": "Some of these results are doubtful; see the notes after them.", "values": {"host_band_gap_eV": 1.5, "stable_charges": null, "transition_levels": [{"charges": "+1/0", "above_valence_band_eV": null, "below_conduction_band_eV": null}]}, "structure": {"origin_choice": 2, "cell": {"a": 4.656, "c": 9.748}, "sites": [["Ba", "2c", 0.25, 0.25, 0.3655], ["Mg", "2a", 0.75, 0.25, 0], ["Bi", "2c", 0.25, 0.25, 0.8156], ["F", "2b", 0.75, 0.25, 0.5]], "relaxed_in": "r²SCAN+rVV10", "starting_structure": "a calculated one, made by putting other elements into a structure from the Materials Project or the Crystallography Open Database and relaxing it with the learned potential PET-OMat"}, "ground_state": {"method": "r²SCAN+rVV10", "program": "our DFT code", "energy_above_hull_meV_per_atom": 0, "magnetic_order": "none"}, "notes_on_the_results": {"notes": ["VASP then ran HSE06 on three of the defect's structures and on the perfect cell, with the atoms held. Those are the states that were stable in r²SCAN or might become so, with any other spin that lay lowest in PBEsol but that neither of the two could hold, and the hybrid hasn't tested any other charge. The valence-band top is the perfect cell's highest level, moved by r²SCAN's step from its k-point to the true top, and the gap of 1.5 eV is HSE06's by our DFT code. These values leave out spin–orbit coupling, which narrows the ground state's gap by 0.56 eV.", "The study in r²SCAN has these doubts. At a charge of 0 the electron settles on La, whose empty 4f levels r²SCAN puts too low, so that charge's energy and levels aren't settled. The hybrid ran only on its structures, so a level beside a charge of 0 isn't settled here either.", "As the Fermi level rises through the gap, the defect's charge seems to go from +1 to 0. (+1/0) is shallow: no deeper state of its electron was found, and a hydrogen-like model with a calculated band mass of 0.35 free-electron masses binds it by roughly 0.022 eV. No negative state was found to be stable in the gap (but no starting structure put a second electron into the first one's distortion).", "Counting from the valence-band top, the study from r²SCAN+rVV10's energies, in the same gap, has (+1/0) at 1.34 eV. That study's energy at a charge of 0 isn't plain r²SCAN's, whose self-interaction tends to spread a carrier. The trapped electron's energy is taken from its orbital, as calculated in the same structure without that carrier. Not all of that study's levels are settled.", "At a charge of +1, it has 4 F at 2.39 Å and 4 Bi at 3.69 Å, where Ba had 4 F at 2.67 Å and 4 Bi at 3.74 Å.", "Where La has a partly filled d or f shell, its levels are less sure, since its structures and spins come from semilocal functionals, and a hybrid too can misplace such a shell. At a charge of −1 the extra electrons spread widely from each of the search's usual starting structures that settled in PBEsol, whose conduction band lies too low. So three distorted starting structures were relaxed again at a k-point where that band lies 0.41 eV higher. None gave a settled structure with those electrons localised in the gap. A DX centre isn't ruled out."], "on_the_method": {"known_error": "Twenty donors' levels were 0.13 eV from measured ones on average, but the eight deeper than 0.1 eV were 0.3 off and the worst 1.2."}}, "run_times": {"this_property": ["Our DFT code, r²SCAN single point, 2 runs (8 atoms): 9 s (75 k-points) and 16 s (192 k-points) on 4 vCPUs (AMD EPYC).", "Our DFT code, r²SCAN single point with band energies, 2 runs (8 atoms, 75 k-points): 7 s (bands at 3 k-points) and 25 s (bands at 58 k-points) on 4 vCPUs (AMD EPYC).", "Our DFT code, HSE06 single point (8 atoms, 64 k-points): 24 s on 16 vCPUs (AMD EPYC).", "Our DFT code, r²SCAN single point with band energies (8 atoms, 147 k-points, bands at 4 k-points): 11 s on 4 vCPUs (AMD EPYC).", "Our DFT code, r²SCAN DFPT Γ-point phonons, permittivity and Born charges with their ground state (8 atoms, 100 k-points, 500-point k-mesh for the density and further k-points of its own for the field's response): 59 s on 16 vCPUs (AMD EPYC).", "pydefect, finite-size charge corrections, 11 runs: 2 to 3 s each on 4 vCPUs, summing to 23 s.", "Its runs, timed or not, include those on the perfect crystal, and the semilocal search for the defect's structures."]}}